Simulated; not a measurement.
{"formula": "RbLaZnBr6", "space_group": "P-31c", "property": "relaxed structure and formation energy", "method": {"name": "r²SCAN+rVV10", "program": "dft"}, "notes": ["A learned potential took the relaxation's first steps, and DFT finished it. No distortion of lower symmetry was looked for, except any that an order of spins or orbitals brings, so the crystal may be unstable against one.", "The hull is built from a list of measured and predicted phases of these elements, in the same method. Most of those were relaxed by a learned potential and then loosely by DFT, which in a few left the potential's cell as it was.", "Our list of phases has no other structure of this formula, so none was compared.", "The gap of a halide in r²SCAN+rVV10 is typically 25 to 35% too narrow, by our tests."], "values": {"formation_energy_eV_per_atom": -1.72, "energy_above_hull_meV_per_atom": 104, "cohesive_energy_eV_per_atom": 3.46, "band_gap_eV": 3.99, "gap_is_direct": true, "least_direct_gap_eV": 3.99, "density_g_per_cm3": 3.91, "volume_Å3_per_atom": 36.26, "magnetic_order": "none", "dimensions_of_bonding": 3, "is_polar": false, "nearest_neighbours_Å": {"Zn–Br": 2.63, "La–Br": 2.94, "Rb–Br": 3.36}, "neighbours": {"Rb": "6 Br at 3.36 Å [RbBr₆ octahedron]", "La": "6 Br at 2.94 Å [LaBr₆ octahedron, angles 77 to 96°]", "Zn": "6 Br at 2.63 Å [ZnBr₆ octahedron, angles 88 to 96°]", "Br": "1 Zn at 2.63 Å, 1 La at 2.94 Å and 1 Rb at 3.36 Å"}, "lowest_mixture_of_other_formulas": [{"formula": "Rb2LaBr5", "space_group": "Pnma", "share_of_atoms": 0.444, "formation_energy_eV_per_atom": -2.195, "structure_is_from": "the Materials Project"}, {"formula": "ZnBr2", "space_group": "I4_1/acd", "share_of_atoms": 0.333, "formation_energy_eV_per_atom": -1.011, "structure_is_from": "the Materials Project"}, {"formula": "LaBr3", "space_group": "P6_3/m", "share_of_atoms": 0.222, "formation_energy_eV_per_atom": -2.301, "structure_is_from": "the Materials Project"}], "energy_above_that_mixture_meV_per_atom": 104}, "structure": {"cell": {"a": 7.264, "c": 14.282}, "sites": [["Rb", "2b", 0, 0, 0], ["La", "2c", "1/3", "2/3", 0.25], ["Zn", "2d", "2/3", "1/3", 0.25], ["Br", "12i", 0.0326, 0.3874, 0.6397]], "relaxed_in": "r²SCAN+rVV10", "before_relaxation": {"source": "a calculated one from the Alexandria database", "space_group": "P-31c", "cell": {"a": 7.332, "c": 15.217}, "sites": [["Rb", "2b", 0, 0, 0], ["La", "2c", "1/3", "2/3", 0.25], ["Zn", "2d", "2/3", "1/3", 0.25], ["Br", "12i", 0.0295, 0.3858, 0.6452]]}}, "notes_on_the_results": {"notes": ["Through its 6 Br, La shares edges with 3 Zn. Through its 6 Br, Zn shares edges with 3 La. That count leaves out Rb.", "The formation energy is relative to bcc Rb, double hcp La, hcp Zn and solid Br₂.", "No moments survive from a start with parallel spins.", "The band gap is direct, at Γ."], "on_the_method": {"known_error": "On compounds with a large volume per atom in our tests, it missed measured formation enthalpies by 0.06 eV per atom and volumes by 1.7% on average. Its competing phases and elements may have used any of our builds. Put on one zero, their energies agreed within 0.13 meV per atom in nine of ten, but about one magnetic run in fifty ended in another state."}}, "run_times": {"relaxation_and_ground_state": ["The learned potential PET-MAD, first guess at the structure, which DFT may not use (18 atoms): 16 s on 4 vCPUs (AMD EPYC).", "r²SCAN+rVV10 single point (18 atoms, 32 k-points, spin-polarised): 8 s on 16 vCPUs (Intel Xeon).", "r²SCAN+rVV10 relaxation, 2 runs (18 atoms): 13 s (75 k-points, 2 steps) and 22 s (32 k-points, 7 steps) on 16 vCPUs (Intel Xeon).", "r²SCAN+rVV10 single point with band energies (18 atoms, 32 k-points, bands at 28 k-points): 13 s on 16 vCPUs (Intel Xeon).", "r²SCAN+rVV10 single point with band energies (18 atoms, 32 k-points, bands at 3 k-points): 16 s on 4 vCPUs (Intel Xeon).", "Together these used 17 vCPU-minutes."]}}